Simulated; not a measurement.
{"formula": "Sr2Cu2CoO2S2", "space_group": "I4/mmm", "property": "refractive index and optical absorption", "method": {"name": "r²SCAN by independent particles, moved to HSE06's gap, without excitons, local fields, phonons or spin–orbit coupling", "program": "dft", "known_error": "We have no test on magnets, and in our tests on 54 other crystals with direct gaps over 1.2 eV, it missed the refractive index measured below the gap by 3% on average."}, "notes": ["In a magnet one shift for all transitions is crude, and those within an ion's own shell, which colour many such crystals, are missing. Its magnetic order, with its orbitals, has less symmetry than the given structure, and so adds to any difference between polarisations. Domains, or warmth, would average that part out.", "The onsets share the error of HSE06's gap. In our tests on 44 magnetic insulators of 3d metals, HSE06 missed the measured gap, mostly an edge of absorption, by 0.7 eV on average, and was usually too wide.", "The remaining notes are on the crystal's structure and ground state.", "r²SCAN can choose the wrong magnetic order, or give one to a crystal that really has none.", "r²SCAN puts the magnetic metals Cr, Fe and Co too low in energy beside many of their compounds, so this crystal's energy above the hull may be too high."], "caution": "Some of these results are doubtful; see the notes after them.", "values": {"refractive_index_at_long_wavelengths": 2.39, "electronic_permittivity": 5.72, "refractive_index_at_589_nm": 2.53, "refractive_index_at_589_nm_by_polarisation": {"across c": 2.52, "along c": 2.53}, "birefringence_at_long_wavelengths": 0.009, "birefringence_at_589_nm": 0.009, "abbe_number": null, "onset_of_direct_absorption_at_1_per_μm_eV": 2.72, "onset_above_band_gap_eV": 0.09, "onset_of_direct_absorption_at_10_per_μm_eV": 3.49, "direct_absorption_at_589_nm_per_μm": 0, "efficiency_of_an_ideal_solar_cell_0.5_μm_thick_by_direct_absorption_percent": 8.3}, "structure": {"cell": {"a": 3.94, "c": 18.192}, "sites": [["Sr", "4e", 0, 0, 0.4076], ["Cu", "4d", 0, 0.5, 0.25], ["Co", "2a", 0, 0, 0], ["O", "4c", 0, 0.5, 0], ["S", "4e", 0, 0, 0.174]], "relaxed_in": "r²SCAN", "starting_structure": "a measured one from the Crystallography Open Database"}, "ground_state": {"method": "r²SCAN", "program": "dft", "energy_above_hull_meV_per_atom": 65, "magnetic_order": "antiferromagnetic"}, "notes_on_the_results": {"notes": ["Every transition is moved up by 1.26 eV, which makes the least direct gap 2.63 eV, as in HSE06. That is also its band gap.", "The transition across r²SCAN's least direct gap is weak: its Kane energy 2|p|²/m is 0.33 eV, as a mean over polarisations (0.50 across c and 0.00 along c). That is summed over the 2 transitions within about 0.03 eV of the lowest. The first transition at that point whose mean Kane energy is 1 eV or more lies 0.85 eV higher.", "Some polarisation reaches 1 per μm at 2.67 eV, and at 2.91 eV all of them do, a spread of 0.24 eV. By axis, it is first reached at 2.67 eV across c and 2.91 eV along c.", "Up to 10 eV, the mean ε₂, smoothed, has peaks of 5.9 at 5.5 eV, 6.9 at 6.9 eV and 8.4 at 8.6 eV.", "The mean index rises by 0.1398 from 656 to 486 nm, for an Abbe number of 10.9, which doesn't count, since the crystal absorbs at or near those wavelengths.", "Sunlight (AM1.5G) offers 4.8 mA/cm² above the band gap of 2.63 eV, of which a film 500 nm thick on a mirror, with no reflection at its front, absorbs 3.9. With only the radiative loss of a perfect absorber with that gap, a film's efficiency would be 8.3%.", "The order of its spins splits polarisations that the given structure makes alike, so the spread of the onsets is unsure, and the birefringence may owe something to that order.", "The remaining notes are on the crystal's structure and ground state.", "A distortion to a lower symmetry strains the crystal by up to 0.9%, which is averaged out in the structure that is given.", "Without a U, the gap in r²SCAN of a compound with moments on an open d shell can be several times too narrow."]}, "run_times": {"this_property": ["HSE06 single point with band energies, with its SCF unconverged (18 atoms, 36 k-points, bands at 3 k-points, spin-polarised): 58 s on 16 vCPUs (AMD EPYC).", "HSE06 single point with band energies (18 atoms, 36 k-points, bands at 3 k-points, spin-polarised): 3.8 min on 16 vCPUs (AMD EPYC).", "r²SCAN single point with independent-particle optics, 2 runs (18 atoms, 189 k-points, spin-polarised): 49 s (1 k-point for the optics, 54 empty bands) and 9.0 min (89 empty bands) on 16 vCPUs (AMD EPYC).", "Together these used 3.9 vCPU-hours."]}}